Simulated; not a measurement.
{"material": "amorphous SiO₂/largely crystalline HfO₂ with an oxide layer of 50% La and 50% Lu, at 3.6×10¹⁴ cations/cm²", "family": "thinner and thicker dipole layers between amorphous silica and largely crystalline hafnia", "design": {"dopant": "Lu", "codopant": "La", "share": 50, "cations": 4}, "added_cations_1e14_per_cm2": {"La": 1.81, "Lu": 1.81}, "method": "Learned potentials made this structure. NEP89 quenched the two films, and PET-MAD relaxed them, and then, with every mass set to 25 u, melted the middle of the stack at 5000 K, held it at 3200 K for 4.5 ps, cooled it to 1400 K in 9 ps and then to 100 K, and relaxed it. r²SCAN at 500 eV (PAW, Γ point, dipole correction) then relaxed it for up to 12 steps, towards 0.12 eV/Å. Atoms tagged 0 stayed where the potentials put them, and those tagged 2 moved as one body. The undoped stacks' and crystalline oxides' values were calculated beforehand in the DFT code, with the same PAW files. A threshold shift is the vacuum step of a blank, which is the same stack with a layer of HfO₂, less this stack's. The blank's layer has as many cations as this one. What HSE06 adds to the blank is taken from a blank with eight. No cell was tested for whether bonds still join the silica to the hafnia.", "check_against_measurements": "At this dose the method failed its check. With La, Al and Y, mean shifts from the blank were 0.165 V off, where predicting no shift gives 0.166, though the three came out in the measured order. From the stack with no layer, which wasn't the check's zero, they were 0.05 V off. The measured values were interpolated or scaled from other doses, and the other elements and quantities are unchecked at this one. Measured with La alone, in other stacks: −55 mV for each 10¹⁴/cm² (Suarez-Segovia et al., IEEE Electron Device Letters), and −0.35 V from a cap of unknown dose (Sato et al., VLSI Symposium 2008). No measured shift was compared for Lu.", "limits": "There is no silicon channel, gate metal or fixed charge, and the layer was put at the interface by hand. The potentials have no explicit long-range electrostatics. PET-MAD's energies favour large dipoles more than r²SCAN's do, so it probably exaggerates differences between layers. The slab's free faces can set its gap. The melt's height is fixed by an assumed volume for each oxide, which the added thickness mostly repeats.", "note": "This is one small glass. Its step scatters from glass to glass by 0.6 to 1.2 V, depending on the layer, so only the mean of many is a prediction. A state's shares are as the DFT code divides it among the atoms, and another division would give other shares.", "zero_of_the_shifts": "The blank only adds HfO₂ to HfO₂, which should shift nothing, yet its vacuum step lies 0.21 ± 0.05 V from that of the stack with no layer, for an unknown cause. So the zero of these shifts is unsure by about that much, and those from the blank were mostly more negative than the measured ones.", "threshold_shift_of_all_cells_V": {"mean": -0.319, "standard_error": 0.07, "cells": 128, "mean_from_the_stack_with_no_layer": -0.106}, "r2SCAN": {"vacuum_step_hafnia_less_silica_eV": -1.768, "slab_gap_eV": 4.317, "highest_filled_state_shares": {"O": 0.87, "Si": 0.02, "Hf": 0.02, "Lu": 0.09, "La": 0.01}, "lowest_empty_state_shares": {"O": 0.39, "Si": 0.0, "Hf": 0.6, "Lu": 0.0, "La": 0.0}, "threshold_shift_V": 1.476, "largest_force_left_eV_per_angstrom": 0.085, "dopants": {"La": {"effective_coordination_number": 5.47, "oxygen_bond_angstrom": 2.411, "share_of_its_oxygens_on_Si": 0.2, "share_of_its_oxygens_on_Hf": 0.9}, "Lu": {"effective_coordination_number": 4.86, "oxygen_bond_angstrom": 2.15, "share_of_its_oxygens_on_Si": 0.3, "share_of_its_oxygens_on_Hf": 0.7}}, "Si_O_Si_bridges": 44, "oxygens_on_one_Si": 8, "O_O_bonds": 0}, "structure_from_the_learned_potentials": {"cell_angstrom": [10.5, 10.5, 28.0], "elements": "O O O O Si O O Si O Si O Si O O O O O Si Si O O Si Si Si O Si O O O Si O O O Si Si O O O Si O Si O O Si O Si O O Si O O O O O Si O O O O O O Si O Si Si O O O Si O O Si O O Hf O O O O O Hf O Hf Hf O O O Hf Hf O Hf Hf O O Hf Hf O O O O O O O O O Hf O O Hf Hf O O O O O O O Hf O O O Hf Hf Hf O Hf Hf O O O Hf O O O Hf O O O Hf O Hf O Hf O O O O O Lu La La Lu O O", "tags": "1110101011001110101010100111111101010000011100000000000110011100111100011122121222121121222221111111221212212122121121211121112222122112211121221111111111", "positions_angstrom": [[8.048, 4.825, 13.297], [7.699, 8.105, 9.968], [10.094, 2.636, 12.166], [5.884, 2.443, 5.663], [0.775, 1.792, 12.939], [0.564, 1.267, 5.578], [6.846, 1.833, 12.33], [8.22, 1.629, 8.463], [8.848, 5.894, 9.189], [3.759, 5.245, 10.742], [4.979, 0.571, 7.429], [3.121, 4.092, 7.846], [6.468, 9.729, 11.765], [0.895, 6.543, 9.45], [4.782, 2.951, 14.49], [8.508, 2.124, 5.424], [9.05, 9.295, 11.89], [9.2, 8.319, 6.041], [1.391, 8.076, 9.194], [8.0, 7.351, 5.435], [5.753, 0.988, 9.977], [5.835, 0.018, 8.682], [7.637, 8.608, 11.531], [1.862, 1.843, 8.941], [3.276, 1.653, 5.795], [4.346, 7.737, 9.259], [8.572, 2.122, 9.968], [4.293, 3.77, 11.402], [9.893, 6.136, 11.572], [7.051, 6.136, 13.529], [10.454, 4.1, 10.008], [3.199, 4.852, 9.276], [7.012, 6.582, 7.712], [10.156, 5.683, 10.076], [3.934, 6.487, 6.333], [2.906, 8.273, 9.754], [9.583, 1.3, 7.66], [5.411, 6.386, 5.639], [4.66, 1.943, 6.613], [0.157, 7.94, 5.391], [6.974, 6.236, 6.11], [0.697, 0.321, 12.304], [3.098, 1.893, 9.977], [10.001, 2.654, 10.538], [1.915, 0.639, 7.849], [9.534, 1.0, 6.057], [1.792, 3.168, 7.978], [2.84, 7.321, 5.474], [8.152, 7.243, 8.672], [7.395, 0.229, 8.275], [2.162, 9.77, 5.588], [4.149, 7.168, 7.775], [7.429, 4.682, 5.792], [3.195, 5.057, 6.558], [1.643, 8.293, 5.971], [4.411, 1.111, 12.119], [4.749, 6.533, 10.341], [9.048, 9.944, 5.79], [7.467, 2.858, 7.705], [7.246, 7.379, 12.533], [2.725, 5.666, 11.921], [5.927, 0.753, 11.574], [4.41, 3.12, 7.702], [1.981, 0.748, 6.204], [3.501, 2.298, 11.488], [0.592, 1.654, 9.9], [5.352, 9.018, 9.089], [2.221, 2.505, 12.5], [7.337, 3.072, 6.097], [9.196, 7.953, 7.644], [1.437, 8.235, 7.568], [0.188, 9.366, 11.777], [0.645, 1.911, 14.551], [0.551, 8.88, 18.874], [2.292, 0.483, 22.181], [0.54, 6.882, 22.605], [6.02, 3.326, 17.016], [2.296, 9.73, 20.596], [9.496, 0.896, 17.151], [5.793, 9.737, 20.593], [9.291, 0.484, 22.179], [5.793, 7.21, 20.794], [9.151, 9.834, 18.445], [5.792, 0.487, 22.177], [9.471, 3.492, 16.791], [2.122, 3.509, 16.629], [5.792, 1.96, 20.787], [7.622, 2.01, 17.164], [7.543, 8.324, 21.077], [7.543, 4.442, 22.55], [5.792, 5.736, 22.182], [0.544, 3.07, 21.079], [4.044, 4.441, 22.553], [4.164, 0.536, 18.502], [7.473, 7.226, 17.149], [6.543, 3.268, 13.637], [5.509, 6.086, 17.313], [7.632, 5.821, 18.639], [9.309, 5.982, 16.785], [6.139, 0.74, 16.688], [0.542, 4.44, 22.55], [9.293, 7.205, 20.784], [0.878, 8.366, 12.799], [7.546, 6.884, 22.604], [7.498, 8.525, 18.905], [7.543, 3.074, 21.076], [2.292, 7.202, 20.791], [7.529, 6.444, 15.083], [4.041, 8.322, 21.081], [9.374, 4.689, 18.498], [7.543, 9.692, 22.552], [0.541, 9.689, 22.547], [7.676, 3.272, 18.904], [2.292, 1.953, 20.789], [7.536, 0.577, 18.728], [9.151, 8.488, 16.975], [4.04, 6.882, 22.609], [5.934, 4.576, 18.503], [9.294, 1.956, 20.789], [0.524, 9.066, 10.175], [4.018, 3.66, 18.851], [2.142, 4.503, 18.452], [4.042, 3.073, 21.078], [4.039, 7.431, 16.781], [4.094, 8.503, 18.895], [2.497, 9.84, 18.478], [2.292, 5.733, 22.182], [5.792, 4.488, 20.595], [4.042, 1.633, 22.605], [4.044, 9.691, 22.554], [0.565, 2.123, 16.556], [7.541, 1.634, 22.602], [9.29, 9.733, 20.594], [0.357, 5.232, 14.506], [5.851, 9.926, 18.357], [9.293, 4.482, 20.593], [0.542, 1.631, 22.608], [0.516, 3.23, 18.884], [9.075, 4.773, 15.154], [5.87, 8.551, 16.817], [9.292, 5.736, 22.176], [1.842, 0.866, 17.337], [0.543, 8.319, 21.076], [2.295, 4.482, 20.598], [7.815, 2.935, 15.097], [2.364, 8.677, 16.854], [0.495, 5.839, 18.768], [2.635, 6.142, 17.478], [0.926, 6.377, 12.816], [4.141, 1.994, 16.658], [3.416, 4.798, 14.232], [0.618, 7.348, 17.265], [5.668, 5.285, 13.438], [3.71, 6.808, 14.975]]}, "structure_after_r2SCAN": {"cell_angstrom": [10.5, 10.5, 28.0], "elements": "O O O O Si O O Si O Si O Si O O O O O Si Si O O Si Si Si O Si O O O Si O O O Si Si O O O Si O Si O O Si O Si O O Si O O O O O Si O O O O O O Si O Si Si O O O Si O O Si O O Hf O O O O O Hf O Hf Hf O O O Hf Hf O Hf Hf O O Hf Hf O O O O O O O O O Hf O O Hf Hf O O O O O O O Hf O O O Hf Hf Hf O Hf Hf O O O Hf O O O Hf O O O Hf O Hf O Hf O O O O O Lu La La Lu O O", "tags": "1110101011001110101010100111111101010000011100000000000110011100111100011122121222121121222221111111221212212122121121211121112222122112211121221111111111", "positions_angstrom": [[8.409, 4.788, 13.063], [7.761, 8.176, 9.927], [10.187, 2.649, 12.146], [5.884, 2.443, 5.663], [0.954, 1.862, 12.838], [0.564, 1.267, 5.578], [6.995, 1.793, 12.225], [8.22, 1.629, 8.463], [8.839, 5.905, 9.221], [3.968, 5.211, 10.653], [4.979, 0.571, 7.429], [3.121, 4.092, 7.846], [6.531, 9.723, 11.74], [0.932, 6.539, 9.428], [5.135, 2.969, 14.338], [8.508, 2.124, 5.424], [9.146, 9.438, 11.815], [9.2, 8.319, 6.041], [1.451, 8.068, 9.185], [8.0, 7.351, 5.435], [5.768, 1.001, 9.959], [5.835, 0.018, 8.682], [7.76, 8.677, 11.482], [1.862, 1.843, 8.941], [3.276, 1.653, 5.795], [4.414, 7.715, 9.247], [8.588, 2.15, 9.958], [4.501, 3.726, 11.241], [10.01, 6.245, 11.547], [7.405, 6.085, 13.342], [10.464, 4.129, 10.01], [3.229, 4.87, 9.259], [7.012, 6.582, 7.712], [10.177, 5.712, 10.066], [3.934, 6.487, 6.333], [2.964, 8.19, 9.788], [9.583, 1.3, 7.66], [5.411, 6.386, 5.639], [4.66, 1.943, 6.613], [0.157, 7.94, 5.391], [6.974, 6.236, 6.11], [0.881, 0.385, 12.224], [3.138, 1.857, 9.924], [10.018, 2.678, 10.522], [1.915, 0.639, 7.849], [9.534, 1.0, 6.057], [1.792, 3.168, 7.978], [2.84, 7.321, 5.474], [8.152, 7.243, 8.672], [7.395, 0.229, 8.275], [2.162, 9.77, 5.588], [4.149, 7.168, 7.775], [7.429, 4.682, 5.792], [3.195, 5.057, 6.558], [1.643, 8.293, 5.971], [4.495, 1.116, 12.088], [4.94, 6.494, 10.234], [9.048, 9.944, 5.79], [7.467, 2.858, 7.705], [7.471, 7.409, 12.452], [3.026, 5.672, 11.875], [6.0, 0.743, 11.542], [4.41, 3.12, 7.702], [1.981, 0.748, 6.204], [3.638, 2.31, 11.39], [0.596, 1.668, 9.889], [5.376, 9.017, 9.08], [2.362, 2.608, 12.368], [7.337, 3.072, 6.097], [9.196, 7.953, 7.644], [1.437, 8.235, 7.568], [0.285, 9.449, 11.745], [0.921, 2.003, 14.441], [1.135, 8.849, 18.552], [2.894, 0.465, 21.852], [1.142, 6.864, 22.276], [6.612, 3.34, 16.708], [2.898, 9.712, 20.267], [10.075, 0.9, 16.926], [6.395, 9.719, 20.264], [9.893, 0.467, 21.85], [6.395, 7.192, 20.465], [9.724, 9.811, 18.132], [6.394, 0.469, 21.848], [9.961, 3.495, 16.509], [2.695, 3.529, 16.317], [6.394, 1.942, 20.458], [8.182, 1.995, 16.865], [8.146, 8.306, 20.748], [8.145, 4.424, 22.221], [6.394, 5.719, 21.852], [1.146, 3.052, 20.75], [4.646, 4.423, 22.224], [4.745, 0.497, 18.25], [8.043, 7.222, 16.843], [6.898, 3.26, 13.499], [6.048, 6.101, 17.044], [8.209, 5.821, 18.328], [9.876, 5.978, 16.46], [6.689, 0.733, 16.402], [1.145, 4.422, 22.221], [9.895, 7.187, 20.455], [0.94, 8.463, 12.808], [8.148, 6.866, 22.274], [8.081, 8.507, 18.593], [8.145, 3.056, 20.747], [2.895, 7.185, 20.461], [7.995, 6.36, 14.865], [4.643, 8.304, 20.751], [9.932, 4.711, 18.177], [8.145, 9.674, 22.222], [1.143, 9.671, 22.218], [8.267, 3.267, 18.602], [2.895, 1.935, 20.46], [8.105, 0.553, 18.433], [9.712, 8.492, 16.646], [4.642, 6.865, 22.28], [6.514, 4.579, 18.185], [9.896, 1.938, 20.46], [0.621, 9.085, 10.158], [4.6, 3.669, 18.524], [2.738, 4.543, 18.121], [4.644, 3.055, 20.749], [4.626, 7.469, 16.438], [4.671, 8.468, 18.568], [3.076, 9.817, 18.164], [2.894, 5.715, 21.853], [6.394, 4.47, 20.266], [4.644, 1.615, 22.276], [4.646, 9.673, 22.225], [1.106, 2.163, 16.429], [8.143, 1.616, 22.273], [9.892, 9.715, 20.264], [0.85, 5.238, 14.232], [6.435, 9.915, 18.041], [9.896, 4.464, 20.263], [1.144, 1.613, 22.279], [1.121, 3.215, 18.516], [9.555, 4.726, 14.848], [6.464, 8.552, 16.485], [9.894, 5.718, 21.847], [2.431, 0.865, 17.063], [1.146, 8.301, 20.747], [2.897, 4.464, 20.268], [8.309, 2.882, 14.824], [2.941, 8.685, 16.53], [1.09, 5.837, 18.433], [3.198, 6.107, 17.018], [1.215, 6.494, 12.578], [4.679, 1.989, 16.439], [3.729, 4.845, 14.168], [1.184, 7.345, 16.909], [6.034, 5.224, 13.271], [4.293, 6.912, 14.635]]}, "run_times": ["melt and quench of 2 cells with the learned potential PET-MAD, 64 runs (154 atoms): 2,233 to 4,545 s each on 4 vCPUs (AMD EPYC, Intel Xeon).", "r²SCAN relaxation, 128 runs (154 atoms): 103 to 852 s each on 16 vCPUs (AMD EPYC, Intel Xeon).", "HSE06 single point, 4 runs (154 atoms): 422 to 694 s each on 16 vCPUs (AMD EPYC)."]}